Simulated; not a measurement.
{"formula": "Sc2Zn2In", "space_group": "Cmmm", "property": "optical response and colour of a metal", "method": {"name": "r²SCAN", "program": "dft", "known_error": "In our tests on 21 metals, its reflectance near 633 nm missed the measured one by 4 percentage points in the median, but by 19 to 28 in copper, TiN and AuAl₂, and in an earlier test by 38 in VN."}, "notes": ["The spectrum is that of independent particles, without local fields or spin–orbit coupling. The free electrons' damping isn't calculated, but taken as 0.1 eV. The transitions between bands are smeared by 0.1 eV, and their lifetimes, which would smooth peaks and dips, are left out.", "A reflectance is a flat surface's at normal incidence, and the colour is that of its mirror reflection in daylight. They and ε are means over polarisations. The film is free-standing and has that mean ε, and the sunlight is AM1.5G. The sphere is far smaller than the wavelength, and a value for a range is a mean over photon energy.", "The lowest plasmon is taken as the first energy at which ε₁ rises through zero with an ε₂ under 2, or under 5 if that zero is sharp. The strongest peak of energy loss can lie far higher. Over 8 eV ε₁ often grazes zero, so the plasmon can be many eV wide, and another zero could have counted. Its energy hasn't been tested against measurement."], "caution": "The crystal's structure or ground state is in some doubt; see the notes after the results.", "structure": {"cell": {"a": 4.289, "b": 13.62, "c": 3.288}, "sites": [["Sc", "4i", 0, 0.1223, 0], ["Zn", "4j", 0, 0.2962, 0.5], ["In", "2c", 0.5, 0, 0.5]], "relaxed_in": "r²SCAN", "starting_structure": "a calculated one from the Alexandria database"}, "values": {"unscreened_plasma_energy_of_free_electrons_eV": 4.51, "least_unscreened_plasma_energy_over_polarisations_eV": 3.94, "polarisation_of_plasmon_and_onset": "along c", "lowest_plasmon_eV": 13.26, "interband_onset_eV": null, "reflectance_percent": {"450 nm": 42, "550 nm": 46, "633 nm": 50, "650 nm": 50}, "permittivity_at_633_nm": {"ε1": -1.2, "ε2": 14}, "interband_ε2": {"0.5 eV": 60, "0.75 eV": 26, "1 eV": 16, "1.25 eV": 16, "1.5 eV": 16, "2 eV": 14, "3 eV": 11, "5 eV": 12}, "plasmonic_quality_−ε1/ε2_at_633_nm": 0.09, "colour_CIELAB": {"L*": 74, "a*": 2, "b*": 4, "C*": 5}, "sunlight_absorbed_by_an_opaque_piece_percent": 44, "daylight_through_a_10_nm_film_percent": 34, "width_of_hyperbolic_range_eV": 0.0, "absorption_of_a_small_sphere_in_water_um2_per_um3": {"400 to 700 nm": 20, "700 to 1350 nm": 7.9}, "mean_interband_ε2_from_800_to_2500_nm": 23}, "ground_state": {"method": "r²SCAN", "program": "dft", "energy_above_hull_meV_per_atom": 13, "magnetic_order": "none"}, "notes_on_the_results": {"notes": ["The free electrons' plasma energy is 4.51 eV (3.9 along a, 4.3 along b and 5.2 along c). The plasmon is given for light polarised along c, where the crystal conducts best. That polarisation's ε₁ first rises through zero at 2.29 eV, but with an ε₂ of 11 that is too damped to count as a plasmon. The lowest zero that is sharp, or has little loss, is the plasmon at 13.26 eV.", "Up to 8 eV, the mean ε₂ of the transitions between bands has a local peak of 14 at 3.6 eV. For light polarised along c, the ε₂ of the transitions between bands is already over 1 at 0.3 eV, the lowest energy that is looked at, so no onset is given. A clear window, in which it stays under 1 just above the plasmon, is looked for only where the plasmon lies under 5 eV.", "At 633 nm, depending on the polarisation, it reflects 48% along a, 53% along b and 49% along c, a contrast of 5 points.", "The absorption of a small sphere of it in water has no strong, clear peak between 0.5 and 5 eV, but rises to 43 μm² per μm³ by 5 eV. The sphere's plasmon needs ε₁ near −3.5 and a small ε₂.", "From 1.99 eV to 2.90 eV, ε₁ is negative for one polarisation and positive for another, and that is the widest of several such stretches. But to count as hyperbolic it has to be larger in size than ε₂ in both, and no such range is 0.05 eV wide. Within that stretch it comes nearest at 2.56 eV, where ε is 1.1 + 12i along a, −1.2 + 12i along b and 2.4 + 11i along c.", "The remaining notes are on the crystal's structure and ground state.", "Learned potentials relaxed some other structures of this formula and put them higher, and DFT didn't calculate them, so one may still be lower."]}, "run_times": {"this_property": ["r²SCAN single point with independent-particle optics (5 atoms, 660 k-points, 330-point k-mesh for the optics, 70 bands, k·p interpolation between the k-points): 51 s on 4 vCPUs (AMD EPYC)."]}}